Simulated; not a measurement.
{"formula": "AgI", "space_group": "P6_3mc", "property": "relaxed structure and ground state", "method": {"name": "r²SCAN", "program": "VASP 6.6.1", "in_general": "The crystal is relaxed with density functional theory in VASP, a plane-wave PAW code, using r²SCAN, a meta-GGA functional, with spin. DFT starts from a learned potential's guess (PET-MAD or PET-OMat) where that lies near the starting structure, and from the starting structure too where the guess goes far. A few collinear magnetic orders are tried wherever a moment survives, and the relaxation keeps the starting symmetry unless such an order lowers it. All this is at 0 K, for perfectly ordered crystals, without zero-point energy, spin–orbit coupling, a Hubbard U or long-range dispersion forces. VASP gives the energies, forces and stresses, and our own optimiser moves the atoms and the cell, with the stress corrected for the finite cutoff.", "caveats": ["Spin–orbit coupling, which is left out, may narrow this gap. In our tests on 207 iodides, pooled over methods from PBE and r²SCAN to hybrids and G₀W₀, it took 0.2 eV off the gap in the median, and up to 0.5."]}, "values": {"volume_Å3_per_atom": 35.55, "density_g_per_cm3": 5.48, "formation_energy_eV_per_atom": -0.309, "cohesive_energy_eV_per_atom": 2.37, "band_gap_eV": 1.86, "least_direct_gap_eV": 1.86, "magnetic_order": "none"}, "structure": {"cell": {"a": 4.65, "c": 7.594}, "sites": [["Ag", "2b", "1/3", "2/3", 0], ["I", "2b", "1/3", "2/3", 0.3752]], "relaxed_in": "r²SCAN", "starting_structure": "a measured one from the Crystallography Open Database", "before_relaxation": {"space_group": "P6_3mc", "cell": {"a": 4.59, "c": 7.52}, "sites": [["Ag", "2b", "1/3", "2/3", 0], ["I", "2b", "1/3", "2/3", 0.37]]}}, "measured": ["Measured at an unlisted temperature: a = 4.590 Å and c = 7.520 Å (Helmholz, The Journal of Chemical Physics, 1935; COD 1011025). Cells that old were often given in kX units, and so may be 0.2% too short. The relaxed volume is 3.6% larger. In the measured cell, the relaxed fractional coordinates put every atom within 0.02 Å of its measured place."], "notes_on_the_results": {"notes": ["Relaxed AgI: space group P6_3mc, 4 atoms in the primitive cell, 35.55 Å³ per atom, 5.48 g/cm³", "Neighbours: Ag has 4 I at 2.85 Å [AgI₄ tetrahedron]. I has 4 Ag at 2.85 Å.", "Formation energy: −0.309 eV per atom, from fcc Ag (space group Fm-3m) and solid I₂ (space group Cmce).", "Magnetism: no moments survive from a start with parallel spins.", "Band gap (r²SCAN): 1.86 eV, direct, at Γ. Spin–orbit coupling, which is left out, may narrow this gap. In our tests on 207 iodides, pooled over methods from PBE and r²SCAN to hybrids and G₀W₀, it took 0.2 eV off the gap in the median, and up to 0.5."]}, "run_times": {"this_calculation": ["The learned potential PET-MAD, first guess at the structure, which DFT may not use (4 atoms): 11 s on 4 vCPUs (AMD EPYC).", "VASP, r²SCAN single point (4 atoms, 48 k-points, spin-polarised, light settings): 50 s on 4 vCPUs (AMD EPYC).", "The learned potential PET-OMat, finite-difference Hessian to precondition DFT's relaxation, 2 runs (4 atoms): 8 s each on 4 vCPUs (Intel Xeon).", "VASP, r²SCAN relaxation, 2 runs (4 atoms): 2.6 min (48 k-points, 4 steps) and 3.9 min (196 k-points, 3 steps) on 4 vCPUs (AMD EPYC).", "VASP, r²SCAN single point with band energies (4 atoms, 75 k-points, bands at 63 k-points): 97 s on 4 vCPUs (AMD EPYC).", "Together these used 37 vCPU-minutes."]}}